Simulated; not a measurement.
{"formula": "BaPdV2O8", "space_group": "P-3", "property": "elastic stiffness", "method": {"name": "r²SCAN, from the stresses under strains of about 1% with the atoms relaxed, at 0 K", "program": "dft", "known_error": "In our tests of r²SCAN on semiconductors and insulators without moments, the bulk modulus was typically 6% from the measured one (167 crystals), and the shear modulus 4%, mostly too high (57)."}, "notes": ["The constants are the independent ones, in Voigt's notation, with x along a and y in the plane of a and b.", "The first three moduli are a polycrystal's, as Hill's means of Reuss's and Voigt's bounds, and they give the sound speeds and the Debye temperature. The hydrostatic bulk modulus is a single crystal's, in the limit of zero pressure. The minimum conductivity is Cahill's estimate of what vibrations alone would carry in the same solid fully disordered, at high temperature, and isn't the crystal's.", "An elastically stable crystal can still have unstable vibrations.", "The remaining notes are on the crystal's structure and ground state.", "In our tests on thirteen oxides of pentavalent V, the gap in r²SCAN was from 13% narrower than the measured one to 30% wider, and more often wider."], "structure": {"cell": {"a": 5.148, "c": 7.414}, "sites": [["Ba", "1a", 0, 0, 0], ["Pd", "1b", 0, 0, 0.5], ["V", "2d", "1/3", "2/3", 0.2785], ["O", "2d", "1/3", "2/3", 0.0553], ["O", "6g", 0.0368, 0.3176, 0.3366]], "relaxed_in": "r²SCAN", "starting_structure": "a calculated one from the Alexandria database"}, "values": {"bulk_modulus_GPa": 43.9, "shear_modulus_GPa": 33.4, "young_modulus_GPa": 80.0, "poisson_ratio": 0.2, "elastically_stable": true, "elastic_constants_GPa": {"C11": 78.9, "C12": 12.7, "C13": 33.5, "C33": 83.1, "C44": 44.7, "C14": 6.8, "C15": -0.6}, "density_g_per_cm3": 4.62, "hydrostatic_bulk_modulus_GPa": 43.4, "bulk_modulus_bounds_GPa": [43.4, 44.5], "shear_modulus_bounds_GPa": [31.6, 35.2], "universal_anisotropy_index": 0.6, "bulk_over_shear_modulus": 1.31, "young_moduli_along_x_y_z_GPa": [64.4, 64.4, 58.6], "linear_compressibilities_along_x_y_z_per_TPa": [9.24, 9.24, 4.58], "longitudinal_sound_speed_km_per_s": 4.38, "transverse_sound_speed_km_per_s": 2.69, "mean_sound_speed_km_per_s": 2.97, "debye_temperature_K": 365, "minimum_lattice_thermal_conductivity_W_per_m_K": 0.93}, "ground_state": {"method": "r²SCAN", "program": "dft", "energy_above_hull_meV_per_atom": 23, "magnetic_order": "none"}, "run_times": {"this_property": ["r²SCAN relaxation in a fixed cell for the elastic constants, 5 runs (12 atoms, 150 k-points): from 6 s (1 step) to 16 s (5 steps) on 16 vCPUs (AMD EPYC), summing to 69 s."]}}